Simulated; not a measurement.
{"formula": "Bi3TaO7", "space_group": "P-1", "property": "large polarons", "method": {"name": "r²SCAN, by Fröhlich's model and Feynman's solution of it, from the band masses, the Born charges and the vibrations at Γ", "program": "dft", "known_error": "In our tests on six simple semiconductors and halides, the electrons' coupling lay within 20% of the value that follows from measurements in five (listed by Devreese, arXiv:cond-mat/0004497) and was half of it in CuCl (whose measured phonon we took from memory), and holes, edges of d or f bands and compounds of Pb, Bi or Po weren't tested."}, "notes": ["Spin–orbit coupling is left out. Where an edge is made of the levels of Bi or Ta, other than s levels, it can change that carrier's mass severalfold, and the other values change with the mass.", "Masses are in electron masses, at the polar phonons' energy from each band edge, and α is the Fröhlich coupling. The model leaves out short-range forces, which can trap a carrier whatever its α.", "Here k is in the reciprocal vectors of the cell that is given.", "The remaining notes are on the crystal's structure and ground state.", "With spin–orbit coupling a gap in r²SCAN is usually too narrow, so it needn't be nearer the real one than the gap without."], "caution": "The crystal's structure or ground state is in some doubt; see the notes after the results.", "structure": {"cell": {"a": 6.668, "b": 6.979, "c": 7.626, "alpha": 73.2, "beta": 88.99, "gamma": 75.71}, "sites": [["Bi", "2i", 0.2596, 0.4903, 0.3798], ["Bi", "2i", 0.267, 0.5361, 0.8718], ["Bi", "2i", 0.4866, 0.0135, 0.7562], ["Ta", "1a", 0, 0, 0], ["Ta", "1b", 0, 0, 0.5], ["O", "2i", 0.0894, 0.9333, 0.7672], ["O", "2i", 0.1055, 0.6987, 0.1249], ["O", "2i", 0.1008, 0.6979, 0.5294], ["O", "2i", 0.2748, 0.0418, 0.4347], ["O", "2i", 0.2743, 0.0522, 0.0319], ["O", "2i", 0.4734, 0.3346, 0.1298], ["O", "2i", 0.4743, 0.3807, 0.689]], "relaxed_in": "r²SCAN", "starting_structure": "a guess, made by putting other elements into another crystal's structure, and relaxing or resizing it with learned potentials"}, "values": {"electron_frohlich_coupling": 3.33, "electron_polaron_binding_meV": 198, "electron_polaron_mass_m_e": 3.4, "hole_frohlich_coupling": 2.78, "hole_polaron_binding_meV": 164, "hole_polaron_mass_m_e": 2.0, "mean_longitudinal_polar_phonon_meV": 57}, "ground_state": {"method": "r²SCAN", "program": "dft", "energy_above_hull_meV_per_atom": 0, "magnetic_order": "none"}, "notes_on_the_results": {"notes": ["ε∞ is 5.77 and ε₀ is 89.2, and 1/ε∞ − 1/ε₀, as a mean over directions, is 0.161. The longitudinal polar modes that screen most lie between 27 and 86 meV. One mean stands for them only roughly.", "Electrons, at a point near k = (0.28, 0.25, −0.42): the conductivity mass is 1.5, and α uses ⟨√m⟩² = 1.6. Summed over the polar modes, α is 3.33, and with a mean phonon of 57 meV the length √(ħ/2mω) is 6.5 Å. The polaron is bound by 198 meV, and its mass is 3.4.", "Holes, at the zone-boundary point k = (0.5, 0.5, 0): the conductivity mass is 1.0, and α uses ⟨√m⟩² = 1.1. Summed over the polar modes, α is 2.78, and with a mean phonon of 57 meV the length √(ħ/2mω) is 7.7 Å. The polaron is bound by 164 meV, and its mass is 2.0. With the band's anisotropy, the coupling is taken to add to the polaron's mass as α = 3.11 would in a round band. By direction and band, the masses run from about 0.57 to 2.1 or more, so one mass stands for them only roughly. Another valley at the zone-boundary point k = (0, 0.5, 0), 0.07 eV further from the gap, is left out.", "The remaining notes are on the crystal's structure and ground state.", "Learned potentials relaxed some other structures of this formula and put them higher, and DFT didn't calculate them, so one may still be lower.", "Without spin–orbit coupling, a wide gap in r²SCAN of an oxide of Bi is typically within about 10% of the measured edge of absorption."]}, "run_times": {"this_property": ["r²SCAN DFPT Γ-point phonons, permittivity and Born charges with their ground state (22 atoms, 36 k-points, further k-points of its own for the field's response): 92 s on 16 vCPUs (AMD EPYC).", "r²SCAN DFPT Γ-point phonons with their ground state (22 atoms, 120 k-points): 3.4 min on 16 vCPUs (AMD EPYC).", "r²SCAN single point with band energies, 5 runs (22 atoms, 36 k-points): from 7 s (bands at 7 k-points) to 30 s (bands at 393 k-points) on 16 vCPUs (AMD EPYC), summing to 72 s.", "r²SCAN single point with band energies (22 atoms, 36 k-points, bands at 1 k-point): 12 s on 4 vCPUs (AMD EPYC).", "Together these used 99 vCPU-minutes."]}}